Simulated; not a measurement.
{"formula": "La4GeSiSe2", "space_group": "Imma", "property": "orbital make-up of the electronic states", "method": {"name": "r²SCAN+rVV10, with Löwdin's projections of the states", "program": "our DFT code", "known_error": "In our tests on 61 crystals, our DFT code and VASP agreed within 0.05 eV on a centre and 1 point on a share nine times in ten, but another choice of orbitals often changes a share by 10 to 60% of itself, and typically moves a centre by 0.1 eV, or by 0.3 for an early metal's d and 0.7 for a metal's p."}, "notes": ["Our DFT code projects the states on free atoms' orbitals, made orthogonal by Löwdin's method, and our own script averages over energy, so counts and shares are approximate.", "A shell's centre is the mean energy of the middle 80% of its filled states, over all its element's atoms, and its marks are the means around their 10% and 90% points. Its count includes its share of the bonds, so a formally empty shell has one too.", "Energies are from the Fermi level, and states are counted down to −12 eV, or −17 for La 5d, Ge 4s, Ge 4p, Si 3p and Se 4p. A shell may have gaps between its marks, so its centre is a mean and needn't be a level. Weight in a distant band can pull a mark far out, and the centre too.", "Densities of states are of both spins, and are converged to about 5%, except beside narrow peaks and in dips. Those at the Fermi level are averaged over about 0.1 eV, so beside a steep edge they take in its tail.", "The rest of the states lies in shells that aren't named, such as most elements' outer s, or in no orbital, as between the atoms. Most metals' empty p shells aren't projected on, so their neighbours' counts and shares take in part of that weight.", "The d shell of La is wide enough to take in part of the neighbours' states, so its weight in the filled states and at the Fermi level can be too high.", "The f shell of La is empty in the free atom, so its count is mixed in from other states, and its weight in the filled states and at the Fermi level depends much on the projection.", "These states are calculated without spin–orbit coupling, which would split Se 4p."], "caution": "The crystal's structure or ground state is in some doubt; see the notes after the results.", "values": {"filled_shells": {"La 5d": {"electrons_per_atom": 2.0, "centre_eV": null, "lower_mark_eV": null, "upper_mark_eV": -0.4}, "La 4f": {"electrons_per_atom": 0.1, "centre_eV": -1.35, "lower_mark_eV": -4.0, "upper_mark_eV": -0.2}, "Ge 4s": {"electrons_per_atom": 1.4, "centre_eV": -7.11, "lower_mark_eV": -7.2, "upper_mark_eV": -6.5}, "Ge 4p": {"electrons_per_atom": 3.1, "centre_eV": -0.8, "lower_mark_eV": -2.6, "upper_mark_eV": -0.3}, "Si 3p": {"electrons_per_atom": 3.1, "centre_eV": -0.8, "lower_mark_eV": -2.5, "upper_mark_eV": -0.3}, "Se 4p": {"electrons_per_atom": 4.6, "centre_eV": -3.42, "lower_mark_eV": -3.9, "upper_mark_eV": -2.8}}, "states_at_the_fermi_level_per_eV_per_atom": 0.15, "mean_states_per_eV_per_atom_in_ranges_from_the_fermi_level": {"−1.5 to 0 eV": 0.99, "−0.3 to 0 eV": 0.41, "0 to 0.3 eV": 0.13, "0 to 1.5 eV": 0.34}, "shares_at_the_fermi_level_percent": {"La 5d": 39, "Ge 4p": 22, "Si 3p": 20, "La 4f": 10, "Se 4p": 7, "the rest": 2}, "states_at_the_fermi_level_per_eV_per_atom_of_its_element": {"La 5d": 0.11, "La 4f": 0.03, "Ge 4s": 0.0, "Ge 4p": 0.26, "Si 3p": 0.24, "Se 4p": 0.042}}, "structure": {"cell": {"a": 8.75, "b": 8.76, "c": 12.385}, "sites": [["La", "8h", 0, 0.007, 0.2469], ["La", "8i", 0.2436, 0.25, 0.0037], ["Ge", "4a", 0, 0, 0], ["Si", "4c", 0.25, 0.25, 0.25], ["Se", "4b", 0, 0, 0.5], ["Se", "4d", 0.25, 0.25, 0.75]], "relaxed_in": "r²SCAN+rVV10", "starting_structure": "a calculated one from the Alexandria database"}, "ground_state": {"method": "r²SCAN+rVV10", "program": "our DFT code", "energy_above_hull_meV_per_atom": 43, "magnetic_order": "none"}, "notes_on_the_results": {"notes": ["Part of La 5d lies far down, among the s bands, which pull its lower mark down to −7.3 eV, and can pull its centre too, which comes out at −2.05 eV, so neither is given as a value.", "Within 1.5 eV of the Fermi level the density of states, per eV and atom and averaged over about 0.1 eV, is highest (1.98) at −0.70 eV. It stays above half of that from −1.03 to −0.33 eV. Within 1.5 eV of the Fermi level it is lowest (0.12) at +0.10 eV.", "The remaining notes are on the crystal's structure and ground state.", "The ground state's bands, in r²SCAN+rVV10, touch or overlap only slightly, and that functional can close a real gap."]}, "run_times": {"this_property": ["Our DFT code, r²SCAN+rVV10 single point with density of states (16 atoms, 6×6×6 k-mesh, 11×11×11 k-mesh for the density of states): 72 s on 16 vCPUs (AMD EPYC)."]}}